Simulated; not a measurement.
{"formula": "Na2WF6", "space_group": "P4_2/mnm", "property": "band gap", "method": {"name": "HSE06, without phonons or spin–orbit coupling", "program": "dft", "known_error": "In our one test on a magnet of a 4d or 5d metal HSE06's gap was about 2 eV wider than the measured one, and in 44 magnetic insulators of 3d metals it missed by 0.7 eV on average."}, "notes": ["The least direct gap is taken within one spin.", "HSE06's band edges were sought on its k-mesh, at points where the ground state's bands lie at or near their edges, and where its own levels pointed to a narrower gap. So a place that symmetry doesn't fix is usually taken from those bands, and is only rough.", "Spin–orbit coupling, which is left out, may change this gap.", "An atomic sphere holds only a third to three quarters of a 4d or 5d ion's spin.", "Coordinates of k are in the reciprocal axes of the conventional cell.", "The remaining notes are on the crystal's structure and ground state.", "The gap in r²SCAN+U may be too narrow, but a U on Mo or W can also open a gap in a crystal that is really a metal.", "The magnetic orders were compared without spin–orbit coupling, which is strong on W, and can change which is lowest.", "r²SCAN+U can choose the wrong magnetic order, or give one to a crystal that really has none."], "caution": "The crystal's structure or ground state is in some doubt; see the notes after the results.", "values": {"band_gap_eV": 2.11, "gap_type": "indirect", "valence_top_at": "Γ", "conduction_bottom_at": "M", "least_direct_gap_eV": 2.19, "least_direct_gap_at": "near k = (0.27, 0.27, 0)", "band_gap_with_spin_orbit_eV": null, "sizes_of_the_largest_moments_within_atomic_spheres_μB": {"W": 0.93}}, "structure": {"cell": {"a": 4.969, "c": 10.298}, "sites": [["Na", "4e", 0, 0, 0.3353], ["W", "2a", 0, 0, 0], ["F", "4f", 0.2791, 0.2791, 0], ["F", "8j", 0.3187, 0.3187, 0.3514]], "relaxed_in": "r²SCAN+U (U = 3 eV on W)", "starting_structure": "a calculated one from the Alexandria database"}, "ground_state": {"method": "r²SCAN+U", "program": "dft", "energy_above_hull_meV_per_atom": 0, "band_gap_eV": 2.3, "band_gap_with_spin_orbit_eV": 2.26, "magnetic_order": "ferromagnetic", "kind_of_order_is_decided_in_this_method": false}, "notes_on_the_results": {"notes": ["Both edges belong to the majority spin.", "HSE06 with spin–orbit coupling isn't set up here for magnets. The change that the coupling makes in r²SCAN+U would leave a gap of 2.07 eV, but what it does to this partly filled shell there needn't hold in HSE06.", "The remaining notes are on the crystal's structure and ground state.", "The lowest calculated mixture of competing phases rests on the fitted energy of W, with which that metal's compounds are usually off by 0.1 eV for each of its atoms, and seldom by over 0.3. Alloys and other metal-rich compounds of W are left out in r²SCAN+U, and one of them might lower the mixture.", "The magnetic order is undecided, since the lowest states are too close to rank with confidence."]}, "run_times": {"this_property": ["HSE06 single point with band energies, 2 runs (18 atoms, 36 k-points, bands at 4 k-points, spin-polarised): 16 to 28 s each on 16 vCPUs (AMD EPYC).", "PBEsol+U single point, 2 runs (18 atoms, 8 k-points, spin-polarised): 6 s each on 4 vCPUs (Intel Xeon).", "PBEsol+U search for the lowest filling of the orbitals (18 atoms, 8 k-points, spin-polarised, light settings): 24 s on 4 vCPUs (Intel Xeon).", "Together these used 14 vCPU-minutes."]}}